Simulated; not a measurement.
{"material": "amorphous Ga₂O₃", "defect": "interstitial N", "method": "These results are calculated by density functional theory, in the hybrid HSE06 unless a key names another functional. The film is modelled by 6 periodic cells, with no surface, which were chosen from 8 for a low energy and a wide gap. First the learned potential PET-MAD-S 1.6 quenched them from the melt at about 50 K/ps, with springs to keep hot anions from pairing. r²SCAN then aged each by keeping whichever of over 100 local disturbances lowered it, and r²SCAN+rVV10 relaxed it to zero stress. Plain r²SCAN then relaxed its atoms once more. Each site is a random hollow of a cell. The film only relaxes about the defect, and isn't melted or annealed with it, so an impurity that was there during growth may be bonded otherwise. The search can move the defect by a bond or more, and to another place at each charge. Our plane-wave PAW DFT code relaxed each charge at fixed volume and spin, first in r²SCAN (500 eV) from distorted starts and from the neighbouring charges' structures, and then in HSE06 (450 eV) from the best of those, at the k-point (¼, ¼, ¼), with Γ too for the band edges. Spin–orbit coupling and zero-point motion are left out. Charged cells have Kumagai and Oba's correction, and vertical levels that of Gake et al., both in our own code, with the film's dielectric constants from perturbation theory in r²SCAN, at Γ in one to three of its cells.", "known_error": "In our tests, mostly on vacancies, H and main-group guests in oxides and nitrides, a site's thermodynamic level in HSE06 moved by 0.05 eV in VASP at the same structures (root mean square), by 0.2 in a cell four times as large, and by 0.2 with 60% more starts, which moved a mean of six sites by 0.1. Most hardly moved, and a few by 1 eV or more. Those starts moved HSE06's vertical levels by 0.4 eV, and formation energies in both HSE06 and r²SCAN by 0.2, apart from two sites in Si₃N₄. Where we compared them, HSE06's gaps of such cells lay from about 1.5 eV under measured ones (SiO₂ and AlN) to about 1 over (Nb₂O₅), so whether a level near an edge is in a real film's gap isn't settled.", "check_against_measurements": "In HSE06, eleven vertical levels in amorphous oxides were 0.9 eV from measured absorption, photoemission and detrapping energies (root mean square), which misses our bar of 0.6, though an absorption also has the attraction that these leave out. The error in a change was 1.2 eV, against 2.1 for predicting none. HSE06's thermodynamic levels in two silicate glasses failed against redox potentials in melts: under 80% of pairs were in order, and changes were worse than predicting none. A melt compensates each charge and these cells don't, and the errors follow the defect's charge, by about 1 eV for each unit.", "definitions": "A level is the Fermi level at which two relaxed charges are equal in energy, whatever barrier lies between them. A vertical level keeps the atoms of its first charge, and has no attraction between electron and hole. Each method's edges are its own highest filled and lowest empty levels of the same cell with nothing added. They can be tail states, and they and the film's own traps can lie on the miscoordinated atoms that a fast quench leaves. U is the level at which a charge gains an electron less that at which it loses one. It is given only at sites where every carrier is on or beside the defect, so its mean needn't be the difference of the mean levels. A carrier counts as spread if under about half of it lies in a sphere of 15 atoms' volume. So small a cell can't hold a shallow, hydrogen-like state. A state with no unpaired electron is spin-restricted. Each method has its own state of each charge, which is the lowest that it found, except that one with a spread carrier has to be 0.7 eV lower to count, and one with a carrier trapped elsewhere 0.5 eV. Charges that weren't tried can be lower, as the film itself can trap further carriers. A bond is any contact within 0.45 Å of the covalent radii's sum that no third atom bridges at over 80°. Formation energies have the Fermi level at the method's own valence edge, and exchange atoms with N₂ molecules. They leave out what the glass itself gained, where undoing the defect shows a gain. An atom's spin or share is that in its Voronoi cell.", "charges_tried": ["+1", "0", "−1", "−2", "−3"], "site": "2 of 6", "place_angstrom": [6.16, 8.63, 0.78], "the_host_cells_atoms_by_number_of_bonds_in_r2scan": {"Ga": {"4": 19, "5": 19, "6": 4}, "O": {"2": 2, "3": 53, "4": 8}}, "structure_before_relaxing_made_from_the_r2scan_host": {"lattice_angstrom": [[10.772, 0.074, 0.26], [0.074, 10.744, 0.221], [0.26, 0.223, 10.659]], "positions_angstrom": {"Ga1": [8.66, 9.15, 8.93], "Ga2": [5.09, 0.14, 0.2], "Ga3": [2.61, 4.61, 4.23], "Ga4": [6.27, 3.37, 10.54], "Ga5": [1.39, 2.46, 10.1], "Ga6": [2.58, 6.67, 6.36], "Ga7": [7.23, 2.0, 4.93], "Ga8": [5.84, 1.56, 8.2], "Ga9": [10.03, 5.46, 1.34], "Ga10": [8.7, 2.37, 1.81], "Ga11": [0.92, 3.1, 2.36], "Ga12": [4.63, 1.23, 5.63], "Ga13": [4.9, 5.85, 9.79], "Ga14": [5.24, 5.26, 2.27], "Ga15": [0.95, 8.96, 5.02], "Ga16": [7.4, 4.46, 7.57], "Ga17": [3.65, 9.39, 5.98], "Ga18": [5.76, 6.94, 7.0], "Ga19": [5.61, 9.08, 8.8], "Ga20": [10.11, 10.98, 7.26], "Ga21": [9.74, 5.95, 9.29], "Ga22": [10.93, 10.79, 10.36], "Ga23": [0.41, 8.39, 1.91], "Ga24": [4.31, 2.28, 2.69], "Ga25": [1.49, 1.57, 4.85], "Ga26": [3.27, 7.55, 3.47], "Ga27": [2.95, 7.79, 0.25], "Ga28": [2.09, 5.26, 9.38], "Ga29": [6.81, 7.63, 3.38], "Ga30": [5.12, 10.07, 3.13], "Ga31": [4.14, 4.08, 7.22], "Ga32": [7.16, 9.95, 5.97], "Ga33": [2.99, 10.2, 9.19], "Ga34": [10.86, 6.23, 4.3], "Ga35": [8.72, 1.88, 9.46], "Ga36": [8.7, 7.21, 5.88], "Ga37": [10.79, 3.38, 7.6], "Ga38": [7.86, 4.56, 4.27], "Ga39": [0.92, 8.17, 8.23], "Ga40": [8.25, 9.91, 1.34], "Ga41": [9.87, 0.3, 3.76], "Ga42": [7.17, 7.0, 0.48], "O43": [4.91, 7.31, 8.68], "O44": [9.12, 5.75, 4.71], "O45": [6.49, 4.9, 9.56], "O46": [9.9, 7.72, 8.8], "O47": [0.0, 9.32, 3.41], "O48": [5.4, 2.18, 4.23], "O49": [10.19, 9.26, 0.9], "O50": [7.25, 8.33, 9.73], "O51": [1.88, 8.6, 6.65], "O52": [7.67, 6.41, 7.15], "O53": [7.63, 8.35, 4.84], "O54": [10.49, 6.78, 2.52], "O55": [9.76, 1.83, 7.86], "O56": [1.87, 6.68, 4.57], "O57": [4.22, 7.48, 5.95], "O58": [7.63, 2.39, 0.34], "O59": [6.4, 0.94, 6.41], "O60": [3.78, 5.7, 3.22], "O61": [2.92, 0.62, 5.48], "O62": [0.81, 2.96, 5.79], "O63": [2.79, 2.83, 3.59], "O64": [4.08, 10.0, 7.77], "O65": [4.41, 2.29, 7.21], "O66": [3.24, 6.23, 10.67], "O67": [2.99, 4.82, 6.01], "O68": [8.68, 9.83, 7.24], "O69": [0.93, 4.59, 3.46], "O70": [6.25, 10.74, 9.34], "O71": [5.49, 6.38, 0.83], "O72": [2.75, 9.14, 4.31], "O73": [7.65, 3.6, 5.84], "O74": [6.44, 10.37, 1.71], "O75": [6.34, 8.75, 7.12], "O76": [7.81, 8.09, 1.88], "O77": [0.24, 10.02, 8.37], "O78": [5.3, 10.18, 4.97], "O79": [8.8, 10.69, 10.13], "O80": [8.27, 0.46, 4.75], "O81": [1.9, 0.68, 9.81], "O82": [10.39, 1.86, 10.51], "O83": [0.31, 10.75, 5.48], "O84": [5.05, 8.21, 3.03], "O85": [5.1, 2.04, 10.06], "O86": [1.62, 6.39, 7.92], "O87": [5.66, 5.04, 6.9], "O88": [9.98, 3.72, 1.88], "O89": [4.32, 9.54, 10.5], "O90": [10.46, 7.62, 5.7], "O91": [0.43, 1.56, 3.26], "O92": [6.69, 5.75, 3.37], "O93": [9.4, 4.57, 8.15], "O94": [3.77, 4.57, 8.93], "O95": [4.09, 0.6, 1.95], "O96": [7.28, 2.7, 8.48], "O97": [0.46, 5.71, 10.17], "O98": [2.0, 8.68, 9.66], "O99": [8.96, 0.56, 2.13], "O100": [8.76, 5.98, 10.94], "O101": [7.85, 2.97, 3.35], "O102": [5.19, 3.55, 1.62], "O103": [2.24, 8.05, 1.91], "O104": [1.3, 3.58, 8.66], "O105": [1.89, 3.05, 0.83], "N106": [6.16, 8.63, 0.78]}}, "gap_in_hse06_ev": 3.72, "gap_in_r2scan_ev": 2.51, "levels": [{"charges": "+1/0", "above_valence_edge_in_hse06_ev": 1.8, "below_conduction_edge_in_hse06_ev": 1.92, "above_valence_edge_in_r2scan_ev": 0.88}, {"charges": "0/−1", "above_valence_edge_in_hse06_ev": 3.6, "below_conduction_edge_in_hse06_ev": 0.12, "above_valence_edge_in_r2scan_ev": 2.7}, {"charges": "−1/−2", "above_valence_edge_in_hse06_ev": 2.58, "below_conduction_edge_in_hse06_ev": 1.13, "above_valence_edge_in_r2scan_ev": 1.52}, {"charges": "−2/−3", "above_valence_edge_in_hse06_ev": 3.13, "below_conduction_edge_in_hse06_ev": 0.59, "above_valence_edge_in_r2scan_ev": 2.22}, {"charges": "0/−2", "above_valence_edge_in_hse06_ev": 3.09, "below_conduction_edge_in_hse06_ev": 0.63, "above_valence_edge_in_r2scan_ev": 2.11}], "vertical_levels": [{"from_charge": "+1", "to_charge": "0", "above_valence_edge_in_hse06_ev": 3.4, "below_conduction_edge_in_hse06_ev": 0.32}, {"from_charge": "0", "to_charge": "+1", "above_valence_edge_in_hse06_ev": 0.29, "below_conduction_edge_in_hse06_ev": 3.43}, {"from_charge": "−1", "to_charge": "0", "above_valence_edge_in_hse06_ev": 2.02, "below_conduction_edge_in_hse06_ev": 1.69}, {"from_charge": "−2", "to_charge": "−1", "above_valence_edge_in_hse06_ev": 0.39, "below_conduction_edge_in_hse06_ev": 3.32}, {"from_charge": "−2", "to_charge": "−3", "above_valence_edge_in_hse06_ev": 4.56, "below_conduction_edge_in_hse06_ev": -0.84, "notes_on_hse06": ["Here it lies within the conduction band."]}, {"from_charge": "−3", "to_charge": "−2", "above_valence_edge_in_hse06_ev": 1.69, "below_conduction_edge_in_hse06_ev": 2.03}], "u_by_charge_in_hse06_ev": {"0": 1.8, "−1": -1.02, "−2": 0.55}, "states_in_hse06": [{"charge": "+1", "unpaired_electrons": 0, "carriers": "on or beside the defect", "lowest_of_the_charges_tried_at_fermi_levels": "below 1.80 eV", "formation_energy_in_hse06_ev": 1.05, "formation_energy_in_r2scan_ev": 1.81, "correction_included_in_hse06_ev": 0.23, "bonds_of_the_added_N": "O at 1.20, Ga at 2.02, Ga at 2.05 Å", "new_bonds_between_anions": ["O74–N106 at 1.20 Å"], "other_minima": [{"uncorrected_energy_over_this_in_hse06_ev": 0.1, "unpaired_electrons": 2}, {"uncorrected_energy_over_this_in_hse06_ev": 0.35, "unpaired_electrons": 2}], "unpaired_electrons_tried_in_either_method": [0, 2], "starts": {"HSE06": 3, "r²SCAN": 14}, "largest_force_ev_per_angstrom": 0.012, "relaxed_positions_of_atoms_that_moved_over_0.15_angstrom": {"Ga2": [4.92, 0.17, 0.2], "Ga17": [3.66, 9.33, 6.12], "Ga30": [4.37, 10.0, 3.48], "Ga40": [8.53, 9.87, 1.25], "O58": [7.58, 2.25, 0.38], "O74": [6.48, 10.48, 2.76], "O77": [0.41, 10.06, 8.3], "O78": [5.17, 10.14, 5.15], "O79": [8.91, 10.64, 10.03], "N106": [6.63, 10.5, 1.57]}}, {"charge": "0", "unpaired_electrons": 1, "carriers": "on or beside the defect", "lowest_of_the_charges_tried_at_fermi_levels": "above 1.80 eV and below 3.09 eV", "formation_energy_in_hse06_ev": 2.85, "formation_energy_in_r2scan_ev": 2.69, "bonds_of_the_added_N": "O at 1.31, Ga at 1.92, Ga at 1.92 Å", "new_bonds_between_anions": ["O74–N106 at 1.31 Å"], "atoms_with_most_spin": [{"atom": "N106", "spin": 0.63}, {"atom": "O74", "spin": 0.31, "from_the_added_atom_angstrom": 1.3, "bonds": "N at 1.31, Ga at 2.00 Å"}], "unpaired_electrons_tried_in_either_method": [1, 3], "starts": {"HSE06": 1, "r²SCAN": 19}, "largest_force_ev_per_angstrom": 0.008, "relaxed_positions_of_atoms_that_moved_over_0.15_angstrom": {"Ga29": [6.76, 7.78, 3.35], "Ga30": [4.54, 9.97, 3.43], "Ga40": [8.42, 9.9, 1.26], "O74": [6.43, 10.27, 2.84], "O77": [0.39, 10.07, 8.3], "O78": [5.18, 10.13, 5.18], "N106": [6.6, 10.43, 1.55]}}, {"charge": "−1", "unpaired_electrons": 0, "carriers": "on or beside the defect", "formation_energy_in_hse06_ev": 6.45, "formation_energy_in_r2scan_ev": 5.39, "correction_included_in_hse06_ev": 0.11, "bonds_of_the_added_N": "O at 1.45, Ga at 1.84, Ga at 1.85 Å", "new_bonds_between_anions": ["O74–N106 at 1.45 Å"], "other_minima": [{"uncorrected_energy_over_this_in_hse06_ev": 0.14, "unpaired_electrons": 0}], "unpaired_electrons_tried_in_either_method": [0, 2], "starts": {"HSE06": 2, "r²SCAN": 24}, "largest_force_ev_per_angstrom": 0.012, "relaxed_positions_of_atoms_that_moved_over_0.15_angstrom": {"Ga29": [6.74, 8.13, 3.27], "Ga30": [4.56, 9.97, 3.42], "Ga40": [8.38, 9.96, 1.24], "O74": [6.45, 10.12, 2.96], "O77": [0.38, 10.08, 8.3], "O78": [5.13, 10.12, 5.2], "O79": [8.9, 10.72, 9.99], "O84": [4.88, 8.15, 3.0], "O99": [9.12, 0.62, 2.09], "N106": [6.65, 10.51, 1.58]}}, {"charge": "−2", "unpaired_electrons": 1, "carriers": "on or beside the defect", "lowest_of_the_charges_tried_at_fermi_levels": "above 3.09 eV and below 3.13 eV", "formation_energy_in_hse06_ev": 9.03, "formation_energy_in_r2scan_ev": 6.92, "correction_included_in_hse06_ev": 0.4, "bonds_of_the_added_N": "Ga at 1.89, Ga at 1.91, Ga at 1.97 Å", "atoms_with_most_spin": [{"atom": "N106", "spin": 0.87}], "unpaired_electrons_tried_in_either_method": [1], "starts": {"HSE06": 1, "r²SCAN": 32}, "largest_force_ev_per_angstrom": 0.035, "relaxed_positions_of_atoms_that_moved_over_0.15_angstrom": {"Ga15": [0.79, 8.92, 5.04], "Ga16": [7.2, 4.44, 7.64], "Ga17": [3.42, 9.54, 5.95], "Ga18": [5.63, 7.05, 6.63], "Ga21": [9.56, 5.92, 9.21], "Ga26": [3.32, 7.62, 3.6], "Ga29": [6.88, 7.68, 3.57], "Ga30": [5.51, 10.04, 3.29], "Ga35": [8.98, 2.49, 9.38], "Ga36": [8.77, 6.73, 6.09], "Ga37": [11.01, 3.29, 7.61], "Ga38": [7.74, 4.68, 4.26], "O43": [4.87, 7.3, 8.49], "O44": [9.32, 5.38, 4.85], "O47": [-0.15, 9.32, 3.44], "O49": [10.29, 9.37, 0.99], "O52": [8.28, 6.0, 7.7], "O53": [7.1, 6.86, 5.29], "O55": [9.91, 1.8, 7.85], "O57": [4.05, 7.54, 5.78], "O58": [7.68, 2.55, 0.32], "O61": [2.83, 0.76, 5.71], "O62": [0.83, 3.09, 5.69], "O65": [4.58, 2.36, 7.2], "O69": [1.06, 4.62, 3.29], "O72": [2.52, 9.18, 4.32], "O73": [7.46, 3.73, 5.84], "O74": [7.25, 9.42, 4.22], "O78": [4.95, 10.27, 5.06], "O80": [8.59, 0.78, 5.05], "O87": [5.63, 5.2, 6.92], "O90": [10.29, 7.58, 5.62], "O92": [6.84, 5.74, 3.02], "O93": [9.67, 4.14, 8.65], "O95": [4.34, 0.59, 2.04], "O104": [1.56, 3.47, 8.62], "N106": [6.53, 10.25, 1.62]}}, {"charge": "−3", "unpaired_electrons": 0, "lowest_of_the_charges_tried_at_fermi_levels": "above 3.13 eV", "formation_energy_in_hse06_ev": 12.16, "formation_energy_in_r2scan_ev": 9.14, "correction_included_in_hse06_ev": 1.02, "bonds_of_the_added_N": "Ga at 1.83, Ga at 1.88, Ga at 1.88 Å", "unpaired_electrons_tried_in_either_method": [0], "starts": {"HSE06": 1, "r²SCAN": 14}, "largest_force_ev_per_angstrom": 0.012, "relaxed_positions_of_atoms_that_moved_over_0.15_angstrom": {"Ga2": [5.29, 0.0, 0.1], "Ga4": [6.16, 3.32, 10.66], "Ga9": [9.92, 5.53, 1.22], "Ga14": [5.13, 5.32, 2.09], "Ga18": [5.62, 6.93, 6.68], "Ga19": [5.59, 8.97, 8.69], "Ga21": [9.48, 6.03, 9.12], "Ga29": [6.81, 7.59, 3.57], "Ga35": [8.92, 2.53, 9.38], "Ga36": [8.56, 7.09, 5.81], "Ga37": [10.94, 3.29, 7.63], "Ga38": [7.58, 4.77, 4.23], "Ga42": [7.04, 7.05, 0.6], "O43": [4.81, 7.27, 8.51], "O45": [6.35, 4.9, 9.84], "O46": [9.9, 7.84, 8.93], "O52": [8.3, 6.15, 7.49], "O53": [6.73, 6.44, 5.18], "O57": [4.05, 7.53, 5.85], "O58": [7.66, 2.56, 0.3], "O70": [6.31, 10.64, 9.19], "O71": [5.21, 6.61, 0.76], "O72": [2.6, 9.14, 4.35], "O74": [7.89, 8.62, 4.76], "O75": [6.44, 8.6, 7.04], "O77": [0.39, 10.1, 8.39], "O85": [5.18, 1.91, 10.01], "O87": [5.69, 5.09, 7.14], "O92": [6.8, 5.73, 2.77], "O93": [9.52, 4.21, 8.54], "O95": [3.9, 0.57, 2.17], "O97": [0.32, 5.67, 10.05], "O100": [8.66, 6.09, 10.86], "O101": [7.75, 3.08, 3.35], "O102": [5.04, 3.53, 1.65], "O104": [1.45, 3.48, 8.65], "N106": [6.46, 10.57, 1.79]}}]}